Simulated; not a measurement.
{"formula": "AgP3Se6", "space_group": "C2", "property": "Bader charges", "method": {"name": "r²SCAN+rVV10, with Bader's analysis of the density", "program": "our DFT code", "known_error": "In our tests on over 100 crystals, our DFT code's and VASP's mean charges of an element differed by 0.01 e in the median, and by about 0.3 e at most, in perchlorates, where our DFT code's match a calculation with all the electrons."}, "notes": ["Sites are numbered by element in the order of the structure's list, and are given only where an element's atoms differ by 0.05 e or more.", "A Bader charge is not an oxidation state: in a salt it's usually smaller, and in an alloy it also counts how the atoms share the space.", "Our own script averages the atoms' charges, and gives any maximum of the density on a bond between two like atoms of a non-metal or metalloid to those atoms.", "The remaining notes are on the crystal's structure and ground state.", "r²SCAN+rVV10 puts Cu's and Ag's filled d levels too high, so such a compound's gap is typically 0.6 to 1.1 eV too narrow, and can close."], "caution": "The crystal's structure or ground state is in some doubt; see the notes after the results.", "values": {"mean_charges_e": {"Ag": 0.38, "P": 0.42, "Se": -0.27}, "charges_of_unlike_sites_e": {"P1": 0.46, "P2": 0.4, "Se1": -0.32, "Se2": -0.26, "Se3": -0.23}, "mean_basin_volumes_Å3": {"Ag": 19.7, "P": 15.4, "Se": 28.8}}, "structure": {"cell": {"a": 6.254, "b": 11.385, "c": 6.98, "beta": 105.9}, "sites": [["Ag", "2a", 0, 0, 0], ["P", "2a", 0, 0.3367, 0], ["P", "4c", 0.0501, 0.6828, 0.1655], ["Se", "4c", 0.2197, 0.5225, 0.2793], ["Se", "4c", 0.2402, 0.341, 0.747], ["Se", "4c", 0.224, 0.1976, 0.2397]], "relaxed_in": "r²SCAN+rVV10", "starting_structure": "a calculated one, made by putting other elements into a structure from the Materials Project or the Crystallography Open Database and relaxing it with the learned potential PET-OMat"}, "ground_state": {"method": "r²SCAN+rVV10", "program": "our DFT code", "energy_above_hull_meV_per_atom": 13, "magnetic_order": "none"}, "notes_on_the_results": {"notes": ["The remaining notes are on the crystal's structure and ground state.", "The crystal's relaxation moved far from the starting structure."]}, "run_times": {"this_property": ["Our DFT code, r²SCAN+rVV10 single point with Bader charges (10 atoms, 180 k-points): 17 s on 16 vCPUs (AMD EPYC)."]}}